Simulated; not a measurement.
{"formula": "FeS2", "space_group": "Pa-3", "property": "relaxed structure and ground state", "method": {"name": "BLYP", "program": "dft", "in_general": "The crystal is relaxed with density functional theory in a plane-wave PAW code, using BLYP, a GGA functional, with spin. DFT starts from a learned potential's guess (PET-MAD or PET-OMat) where that lies near the starting structure, and from the starting structure too where the guess goes far. A few collinear magnetic orders are tried wherever a moment survives, and the relaxation keeps the starting symmetry unless such an order lowers it. All this is at 0 K, for perfectly ordered crystals, without zero-point energy, spin–orbit coupling, a Hubbard U or long-range dispersion forces."}, "structure": {"cell": {"a": 5.539}, "sites": [["Fe", "4a", 0, 0, 0], ["S", "8c", 0.3837, 0.3837, 0.3837]], "relaxed_in": "BLYP", "starting_structure": "a measured one from the Crystallography Open Database", "before_relaxation": {"space_group": "Pa-3", "cell": {"a": 5.418}, "sites": [["Fe", "4a", 0, 0, 0], ["S", "8c", 0.3848, 0.3848, 0.3848]]}}, "values": {"volume_Å3_per_atom": 14.16, "density_g_per_cm3": 4.69, "formation_energy_eV_per_atom": -0.377, "band_gap_eV": 0.59, "least_direct_gap_eV": 0.65, "magnetic_order": "none"}, "measured": ["Measured at 295 K: a = 5.418 Å (Zuñiga-Puelles et al., Dalton Transactions, 2019; COD 7700358). The relaxed volume is 6.8% larger. In the measured cell, the relaxed fractional coordinates put every atom within 0.01 Å of its measured place."], "notes_on_the_results": {"notes": ["Relaxed FeS₂: space group Pa-3, 12 atoms in the primitive cell, 14.16 Å³ per atom, 4.69 g/cm³", "Neighbours: Fe has 6 S at 2.31 Å [FeS₆ octahedron, angles 86 to 94°]. S has 1 S at 2.23 Å and 3 Fe at 2.31 Å. The shortest Fe–Fe distance is 3.92 Å.", "Formation energy: −0.377 eV per atom, from ferromagnetic bcc Fe (space group Im-3m) and orthorhombic S₈ (space group Fddd).", "Magnetism: no moments. No lower state came from starting with parallel or opposed spins.", "Band gap (BLYP): 0.59 eV, indirect, from a point near k = (0.45, 0, 0) to Γ. The least direct gap is 0.65 eV, at Γ. Here k is in the reciprocal axes of the conventional cell."]}, "run_times": {"this_calculation": ["BLYP single point, 7 runs (12 atoms): from 2 s (5×5×5 k-mesh, light settings) to 2.9 min (256 k-points, spin-polarised, light settings) on 4 vCPUs (Intel Xeon), summing to 6.3 min.", "BLYP single point, 4 runs (spin-polarised, light settings): from 13 s (24 atoms, 5×5×5 k-mesh) to 1.8 min (24 atoms, 128 k-points) on 16 vCPUs (Intel Xeon), summing to 3.1 min.", "BLYP relaxation (12 atoms, 128 k-points, 6 steps): 11 s on 4 vCPUs (Intel Xeon).", "BLYP single point with band energies, 3 runs (12 atoms, 128 k-points): from 7 s (bands at 7 k-points) to 10 s (bands at 59 k-points) on 4 vCPUs (Intel Xeon), summing to 25 s.", "Together these used 77 vCPU-minutes."]}}